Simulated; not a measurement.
{"formula": "Er6MnTe2", "space_group": "P-62m", "property": "Bader charges", "method": {"name": "r²SCAN+rVV10, with Bader's analysis of the density", "program": "our DFT code", "known_error": "In our tests on ten compounds of lanthanides with 4f in the core, our DFT code's charge on the lanthanide was 0.03 to 0.08 e higher than VASP's, and no other element's differed by more."}, "notes": ["Sites are numbered by element in the order of the structure's list, and are given only where an element's atoms differ by 0.05 e or more.", "A Bader charge is not an oxidation state: in a salt it's usually smaller, and in an alloy it also counts how the atoms share the space.", "Our own script averages the atoms' charges, and gives any maximum of the density on a bond between two like atoms of a non-metal or metalloid to those atoms.", "Electrons between the atoms, as in an electride, count as an atom's unless the density has a maximum there.", "The values leave out spin–orbit coupling.", "The remaining notes are on the crystal's structure and ground state.", "Er is calculated as trivalent, with its 4f electrons held in the core, so their moment and levels are left out. Its PAW file is pslibrary's, regenerated with an added f projector that was set by agreement with VASP.", "The ground state's values with spin–orbit coupling are our DFT code's without it, plus the changes that VASP finds in r²SCAN, since our DFT code can't add it with our PAW files that hold 4f electrons in the core.", "r²SCAN+rVV10 can give a metal moments that are too large, or that the real one lacks, and can choose the wrong order."], "values": {"mean_charges_e": {"Er": 0.96, "Mn": -2.29, "Te": -1.73}, "charges_of_unlike_sites_e": {"Er1": 1.03, "Er2": 0.89}, "mean_basin_volumes_Å3": {"Er": 21.4, "Mn": 30.7, "Te": 37.4}}, "structure": {"cell": {"a": 8.129, "c": 4.083}, "sites": [["Er", "3f", 0.395, 0, 0], ["Er", "3g", 0.7603, 0, 0.5], ["Mn", "1a", 0, 0, 0], ["Te", "2d", "1/3", "2/3", 0.5]], "relaxed_in": "r²SCAN+rVV10", "starting_structure": "a calculated one from the Materials Project"}, "ground_state": {"method": "r²SCAN+rVV10", "program": "our DFT code", "energy_above_hull_meV_per_atom": 0, "magnetic_order_without_4f_moments": "ferromagnetic"}, "run_times": {"this_property": ["Our DFT code, r²SCAN+rVV10 single point with Bader charges (9 atoms, 432 k-points, spin-polarised): 56 s on 16 vCPUs (AMD EPYC)."]}}